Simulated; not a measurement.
{"formula": "Rb4Sc3USe8", "space_group": "R-3m", "property": "orbital make-up of the electronic states", "method": {"name": "r²SCAN+rVV10, with Löwdin's projections of the states", "program": "our DFT code", "known_error": "In our tests on 61 crystals, our DFT code and VASP agreed within 0.05 eV on a centre and 1 point on a share nine times in ten, but another choice of orbitals often changes a share by 10 to 60% of itself, and typically moves a centre by 0.1 eV, or by 0.3 for an early metal's d and 0.7 for a metal's p."}, "notes": ["Our DFT code projects the states on free atoms' orbitals, made orthogonal by Löwdin's method, and our own script averages over energy, so counts and shares are approximate.", "A shell's centre is the mean energy of the middle 80% of its filled states, over all its element's atoms, and its marks are the means around their 10% and 90% points. Its count includes its share of the bonds, so a formally empty shell has one too.", "Energies are from the Fermi level, and states are counted down to −12 eV, or −17 for Rb 4p, Sc 3d, U 6d and Se 4p. A shell may have gaps between its marks, so its centre is a mean and needn't be a level. Weight in a distant band can pull a mark far out, and the centre too.", "In reality the 5f states of U are much changed by spin–orbit coupling and by correlation, which are left out, so their figures are only a rough guide.", "Densities of states are of both spins, and are converged to about 5%, except beside narrow peaks and in dips. Those at the Fermi level are averaged over about 0.1 eV, so beside a steep edge they take in its tail.", "The empty d shell of Rb isn't projected on, though those of Ca, Sr and Ba are. So the other atoms' figures take in part of that weight, and can read up to about a fifth higher than they would beside one of those three.", "The rest of the states lies in shells that aren't named, such as most elements' outer s, or in no orbital, as between the atoms. Most metals' empty p shells aren't projected on, so their neighbours' counts and shares take in part of that weight.", "The d shells of Sc and U are wide enough to take in part of the neighbours' states, so their weight in the filled states and at the Fermi level can be too high.", "These states are calculated without spin–orbit coupling, which would split Rb 4p and Se 4p.", "The remaining notes are on the crystal's structure and ground state.", "A partly filled 5f shell has several states in r²SCAN, and a calculation can end in one that is up to 0.1 eV per atom above the lowest, with another gap and another ranking of the magnetic orders.", "The ground state's moments on uranium are the spins alone, without the orbital moments that spin–orbit coupling brings. The real moments on uranium, and their order, may be quite different, or they may vanish.", "r²SCAN puts the filled 5f levels of uranium too high and the empty ones too low, which can close a gap, and then makes its magnetic order unreliable.", "r²SCAN+rVV10 can give a metal moments that are too large, or that the real one lacks, and can choose the wrong order."], "caution": "The crystal's structure or ground state is in some doubt; see the notes after the results.", "values": {"filled_shells": {"Rb 4p": {"electrons_per_atom": 6.0, "centre_eV": -12.65, "lower_mark_eV": -13.2, "upper_mark_eV": -12.3}, "Sc 3d": {"electrons_per_atom": 1.6, "centre_eV": null, "lower_mark_eV": null, "upper_mark_eV": -2.2}, "U 6d": {"electrons_per_atom": 2.2, "centre_eV": null, "lower_mark_eV": null, "upper_mark_eV": -3.1}, "U 5f": {"electrons_per_atom": 3.1, "centre_eV": -0.71, "lower_mark_eV": -2.9, "upper_mark_eV": -0.2}, "Se 4p": {"electrons_per_atom": 4.9, "centre_eV": -3.59, "lower_mark_eV": -4.8, "upper_mark_eV": -2.5}}, "states_at_the_fermi_level_per_eV_per_atom": 0.072, "mean_states_per_eV_per_atom_in_ranges_from_the_fermi_level": {"−1.5 to 0 eV": 0.12, "−0.3 to 0 eV": 0.21, "0 to 0.3 eV": 0.15, "0 to 1.5 eV": 0.88}, "shares_at_the_fermi_level_percent": {"U 5f": 45, "Sc 3d": 29, "Se 4p": 12, "U 6d": 7, "the rest": 7}, "states_at_the_fermi_level_per_eV_per_atom_of_its_element": {"Sc 3d": 0.11, "U 6d": 0.078, "U 5f": 0.52, "Se 4p": 0.017}}, "structure": {"cell": {"a": 8.152, "c": 23.631}, "sites": [["Rb", "3a", 0, 0, 0], ["Rb", "9e", 0.5, 0, 0], ["Sc", "9d", 0.5, 0, 0.5], ["U", "3b", 0, 0, 0.5], ["Se", "6c", 0, 0, 0.2289], ["Se", "18h", 0.1591, 0.8409, 0.1024]], "relaxed_in": "r²SCAN+rVV10", "starting_structure": "a calculated one from the Alexandria database"}, "ground_state": {"method": "r²SCAN+rVV10", "program": "our DFT code", "energy_above_hull_meV_per_atom": 17, "magnetic_order": "ferromagnetic", "kind_of_order_is_decided_in_this_method": false}, "notes_on_the_results": {"notes": ["Part of Sc 3d lies far down, among the s bands, which pull its lower mark down to −9.0 eV, and can pull its centre too, which comes out at −3.70 eV, so neither is given as a value.", "Part of U 6d lies far down, among the s bands, which pull its lower mark down to −13.9 eV, and can pull its centre too, which comes out at −5.36 eV, so neither is given as a value.", "Within 1.5 eV of the Fermi level the density of states, per eV and atom and averaged over about 0.1 eV, is highest (2.08) at +1.40 eV. Unaveraged, it is under 0.002, as in a gap or a very light band, from about −1.92 to −0.62 eV.", "The remaining notes are on the crystal's structure and ground state.", "The magnetic order is undecided, since the lowest states are too close to rank with confidence.", "The ground state's bands, in r²SCAN+rVV10, touch or overlap only slightly, and that functional can close a real gap.", "Spin–orbit coupling takes the ground state's density of states at the Fermi level from 0.07 to 0.21 per eV per atom."]}, "run_times": {"this_property": ["Our DFT code, r²SCAN+rVV10 single point with density of states (16 atoms, 6×6×6 k-mesh, 10×10×10 k-mesh for the density of states, spin-polarised): 4.7 min on 16 vCPUs (Intel Xeon)."]}}